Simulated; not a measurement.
{"formula": "TlPbIrO4", "space_group": "Imma", "property": "Mössbauer parameters", "of": {"nucleus": "193Ir"}, "method": {"name": "r²SCAN", "program": "dft", "known_error": "These runs use's own PAW data, which differ from the ground state's."}, "notes": ["Spin–orbit coupling is left out, which can move the gradients at and beside Tl, Pb and Ir. In our tests it moved some heavy elements' by next to nothing, and Bi's in Bi₂Se₃ by over half."], "caution": "The crystal's structure or ground state is in some doubt; see the notes after the results.", "structure": {"cell": {"a": 6.35, "b": 7.53, "c": 9.365}, "sites": [["Tl", "4e", 0, 0.25, 0.644], ["Pb", "4a", 0, 0, 0], ["Ir", "4c", 0.25, 0.25, 0.25], ["O", "8h", 0, 0.0856, 0.2465], ["O", "8i", 0.2357, 0.25, 0.0398]], "relaxed_in": "r²SCAN", "starting_structure": "a calculated one from the Alexandria database"}, "values": {"sites": {"Ir": {"isomer_shift_mm_per_s": -0.54, "quadrupole_splitting_mm_per_s": -1.14, "Vzz_1e21_V_per_m2": -7.16, "asymmetry": 0.41, "Vzz_axis": "along a"}}}, "ground_state": {"method": "r²SCAN", "program": "dft", "energy_above_hull_meV_per_atom": 90, "magnetic_order": "none"}, "notes_on_the_results": {"notes": ["The parameters are for atoms at rest. Velocities are for the γ ray of 73 keV. The splitting has the sign of eQVzz, for the ground level's tabulated quadrupole moment Q of +751 mb (Stone, IAEA, INDC(NDS)-0833, 2021).", "By Löwdin's projections in the DFT code, Ir's d orbitals hold 7.01 electrons, and dxy + dx²−y² − (dxz + dyz)/2 − dz² is +0.13, with z along the axis of Vzz. These counts move charge from anions to cations, so they compare only between sites with like neighbours, and to about 0.03 electron. A positive imbalance makes Vzz more positive, but uneven p orbitals, which aren't counted, often outweigh it.", "The isomer shift is against Ir metal, from the density at the nucleus by a straight line that is fitted to the measured shifts of 7 sites. So few sites make the known error itself unsure, and five of them are complex ions, which we calculated in salts of our own choice.", "The remaining notes are on the crystal's structure and ground state.", "The ground state's bands, in r²SCAN, touch or overlap only slightly, and that functional can close a real gap."]}, "run_times": {"this_property": ["r²SCAN single point with electric field gradients (14 atoms, 10×10×10 k-mesh): 2.2 min on 4 vCPUs (Intel Xeon).", "r²SCAN single point with electric field gradients on a coarser k-mesh as a check (14 atoms, 384 k-points): 40 s on 4 vCPUs (Intel Xeon).", "r²SCAN single point (14 atoms, 384 k-points): 11 s on 16 vCPUs (Intel Xeon).", "Together these used 14 vCPU-minutes."]}}